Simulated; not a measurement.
{"formula": "ScPtGaSi", "space_group": "Amm2", "property": "plasma frequency and Fermi velocity", "method": {"name": "r²SCAN", "program": "The DFT code and BoltzTraP2 26.3.1", "known_error": "In our tests on 28 metals, its plasma frequencies missed the measured ones by 13% in the median and were mostly too high, most of all in the magnets Fe and FeSn, at 1.7 and 2.6 times the measured."}, "notes": ["BoltzTraP2 interpolated the bands from 308 irreducible k-points. The sums over the Fermi surface are at 300 K, without spin–orbit coupling. The plasma frequency is Drude's, unscreened. All electrons are taken to have one mean free path λ, which isn't calculated. Correlations that make electrons heavier are left out."], "values": {"plasma_frequency_eV": 3.59, "rms_fermi_velocity_1e5_m_per_s": 5.45, "resistivity_times_mean_free_path_1e-16_ohm_m2": 23.4, "lowest_plasma_frequency_eV": 3.31, "highest_plasma_frequency_eV": 3.83, "resistivity_times_mean_free_path_along_best_axis_1e-16_ohm_m2": 20.7, "resistivity_times_mean_free_path_along_worst_axis_1e-16_ohm_m2": 25.6}, "structure": {"cell": {"a": 6.362, "b": 4.18, "c": 9.717}, "sites": [["Sc", "2a", 0, 0, 0], ["Sc", "2b", 0.5, 0, 0.1596], ["Pt", "2a", 0, 0, 0.2819], ["Pt", "2b", 0.5, 0, 0.8668], ["Ga", "4c", 0.2973, 0, 0.4605], ["Si", "4c", 0.1987, 0, 0.7092]], "relaxed_in": "r²SCAN", "starting_structure": "a calculated one from the Open Quantum Materials Database"}, "ground_state": {"method": "r²SCAN", "program": "dft", "energy_above_hull_meV_per_atom": 62, "magnetic_order": "none"}, "notes_on_the_results": {"notes": ["The plasma frequency is 3.83 eV along c, 3.62 along b and 3.31 along a, with a root mean square of 3.59. On their own k-mesh, these sums have 0.27 states per eV and atom at the Fermi level.", "The resistivity times λ is 20.7 × 10⁻¹⁶ Ω m² along c, 24.6 along b and 25.6 along a, with a harmonic mean of 23.4."]}, "run_times": {"this_property": ["r²SCAN single point with band energies (8 atoms, 320 k-points, bands at 108 k-points): 37 s on 4 vCPUs (Intel Xeon).", "r²SCAN single point with band energies, 2 runs (8 atoms, 320 k-points): 19 s (bands at 320 k-points) and 23 s (bands at 308 k-points) on 16 vCPUs (Intel Xeon).", "BoltzTraP2, band interpolation and Boltzmann transport, 2 runs (8 atoms, 5 bands): 7 s (308 irreducible k-points) and 10 s (108 irreducible k-points) on 4 vCPUs (AMD EPYC).", "Together these used 15 vCPU-minutes."]}}